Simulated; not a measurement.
{"material": "amorphous As₂₈Ge₁₈Se₅₄", "family": "selector and phase-change alloys", "design": {"base": "Se", "second": "As", "second_percent": 28, "third": "Ge", "third_percent": 18, "fourth": null, "fourth_percent": 0}, "nominal_atomic_percent": {"As": 28.0, "Ge": 18.0, "Se": 54.0}, "method": "One cell of this glass, which learned potentials quenched from the melt and DFT then relaxed. One cell's values scatter about the glass's. The melts were cooled under a load, which was chosen to bring six trial glasses near their measured densities. So fast a quench leaves more disorder than a real glass has, and the composition may really crystallise or unmix. VASP then calculated the cells in r²SCAN+rVV10 at one k-point, without spin. A cell counts as relaxed if no force is over 0.15 eV/Å. A learned potential proposes how the ions follow a strain or a field, and directions in which it slides are pinned. That can leave one cell's modulus a fifth too high. The moduli are Voigt's averages, an upper bound. Neighbours are counted within 0.4 Å of the sum of their covalent radii but not across four-membered rings, and their means are over the atoms. The mean bond length averages each kind of bond's median. The formation energy is from the elements' crystals and molecules, whose runs had their own cutoff and k-meshes, with no correction. The electrons' responses are plain r²SCAN's. The spectrum is of independent electrons on a finer mesh, with the empty bands raised by HSE06's shift. Tauc's line is fitted where α is 100,000 to 400,000 per cm. The index is at 1550 nm, from that spectrum alone. The index leaves out the defects' absorption, below the Tauc gap or under 0.25 eV in r²SCAN. A nearly gapless cell's index can be a fifth from the others'.", "check_against_measurements": {"summary": "Against measurements on chalcogenide films and glasses, this method's mean error, and its root-mean-square error in a change, were: density 3% low and 4% (32 cases, and 1 with no value); Young's modulus 14% low and 20% (32 cases); index 7% high and 11% (18 cases); dielectric constant κ 4% high and 24% (8 cases, and 2 with no value); Tauc gap 22% low and 29% (27 cases). Over amorphous materials of all sorts, they were 1% high and 2% for 50 bond lengths, and 1% high and 13% for 53 coordination numbers. Between like materials the Tauc gap did no better than predicting no change. There were too few cases to judge dielectric constant κ. No formation energy or thermal conductivity was compared.", "properties": {"density": {"bar": "met", "least_change_taken_as_resolved": "10%"}, "Young's modulus": {"bar": "missed, with an error in a change of 20%, against a bar of 13% and 44% for predicting no change", "least_change_taken_as_resolved": "22%"}, "refractive index": {"bar": "missed, with an error in a change of 11%, against a bar of 3.5% and 22% for predicting no change", "least_change_taken_as_resolved": "13%"}, "mean bond length": {"bar": "missed, with an error in a change of 2.7% among films, against a bar of 2% and 22% for predicting no change", "least_change_taken_as_resolved": "4%"}, "mean coordination number": {"bar": "missed, with an error in a change of 13% (15% among films), against a bar of 10% and 69% for predicting no change", "least_change_taken_as_resolved": "17%"}}, "failed": {"Tauc gap, between like materials": "an error in a change of 29%, against a bar of 9% and 24% for predicting no change"}}, "atoms_in_the_cell": {"As": 28, "Ge": 18, "Se": 54}, "density_g_per_cm3": 4.423, "youngs_modulus_gpa": 19.688, "mean_coordination": 2.6, "mean_bond_length_angstrom": 2.418, "formation_energy_ev_per_atom": -0.108, "static_dielectric_constant": 10.049, "refractive_index": 2.777, "tauc_gap_ev": 1.53, "bulk_modulus_gpa": 14.455, "shear_modulus_gpa": 7.733, "electronic_dielectric_constant": 7.394, "hse06_gap_between_levels_at_gamma_ev": 1.297, "failures": [], "structure_from_the_learned_potential": {"cubic_cell_side_angstrom": 14.206, "positions_angstrom": {"As": [[5.983, 8.603, 13.818], [3.521, 9.171, 13.741], [12.76, 12.709, 12.127], [12.773, 2.381, 3.153], [6.722, 9.282, 11.545], [11.172, 5.037, 0.779], [6.623, 6.514, 9.547], [13.45, 7.45, 10.85], [11.084, 7.296, 8.201], [14.157, 13.497, 0.695], [4.561, 4.594, 7.074], [11.445, 11.976, 8.018], [9.696, 11.653, 9.821], [6.964, 11.721, 11.352], [9.31, 10.684, 5.64], [11.161, 2.564, 1.267], [1.82, 10.592, 7.114], [9.435, 2.967, 3.026], [7.503, 7.18, 7.26], [4.28, 5.779, 9.272], [13.34, 7.349, 2.838], [8.911, 5.12, 7.062], [9.865, 11.547, 3.342], [10.33, 10.534, 11.973], [5.232, 12.472, 0.987], [12.544, 8.987, 4.606], [8.821, 12.304, 12.86], [8.585, 7.514, 1.71]], "Ge": [[3.391, 7.437, 7.708], [0.655, 7.385, 14.003], [2.955, 11.519, 3.301], [4.262, 4.107, 1.334], [5.043, 12.25, 12.719], [13.672, 0.813, 11.855], [7.507, 5.58, 0.562], [5.145, 1.498, 13.303], [12.983, 4.102, 10.342], [5.47, 0.831, 8.01], [2.933, 12.766, 6.589], [0.597, 13.902, 3.411], [6.826, 2.444, 10.249], [8.161, 1.778, 5.898], [0.972, 4.842, 8.297], [6.55, 9.83, 3.656], [0.27, 13.747, 8.563], [1.633, 5.097, 2.353]], "Se": [[1.198, 0.176, 6.469], [11.086, 9.528, 2.756], [4.206, 9.461, 3.226], [12.358, 9.013, 9.292], [0.409, 5.827, 4.214], [0.297, 5.068, 0.351], [4.29, 13.06, 8.507], [3.856, 9.739, 8.051], [1.012, 7.161, 7.776], [11.832, 13.273, 0.067], [0.782, 11.488, 9.12], [9.266, 4.594, 13.54], [11.893, 2.375, 11.496], [7.192, 7.53, 3.656], [2.518, 7.393, 12.505], [7.602, 0.589, 9.031], [0.497, 1.408, 13.941], [2.384, 3.516, 6.967], [0.651, 12.025, 13.122], [1.105, 4.54, 10.69], [11.666, 5.869, 11.176], [3.574, 10.613, 11.82], [0.655, 11.447, 3.854], [1.135, 1.042, 10.159], [12.993, 3.963, 7.966], [2.671, 2.997, 2.74], [12.149, 14.181, 8.577], [5.932, 6.316, 13.126], [0.885, 8.676, 1.779], [11.178, 3.306, 4.699], [6.532, 3.809, 1.903], [11.456, 7.141, 5.784], [7.618, 4.298, 5.364], [5.646, 1.41, 5.789], [9.075, 8.6, 8.401], [13.053, 8.543, 12.956], [8.536, 0.846, 3.607], [8.989, 8.593, 12.142], [6.92, 10.822, 5.758], [9.895, 13.659, 11.159], [3.603, 6.318, 1.821], [4.239, 6.572, 5.688], [9.669, 12.835, 6.623], [4.589, 2.542, 9.498], [2.872, 12.461, 1.126], [5.84, 0.57, 1.18], [4.171, 13.075, 4.606], [10.144, 6.001, 2.768], [7.895, 11.049, 2.078], [8.017, 4.467, 9.554], [3.791, 3.439, 13.302], [12.399, 0.008, 3.573], [3.957, 14.203, 11.96], [7.319, 2.113, 12.52]]}}, "structure_relaxed_by_dft": {"cubic_cell_side_angstrom": 14.227, "positions_angstrom": {"As": [[5.952, 8.606, 13.794], [3.466, 9.173, 13.754], [12.746, 12.667, 12.045], [12.724, 2.292, 2.982], [6.633, 9.223, 11.486], [11.156, 4.886, 0.635], [6.857, 6.536, 9.61], [13.416, 7.435, 10.979], [11.08, 7.395, 8.243], [14.152, 13.374, 0.642], [4.717, 4.647, 7.34], [11.471, 11.926, 8.032], [9.603, 11.702, 9.723], [6.862, 11.667, 11.248], [9.401, 10.727, 5.43], [10.982, 2.432, 1.227], [1.883, 10.65, 7.045], [9.391, 2.978, 3.099], [7.522, 7.263, 7.26], [4.435, 5.98, 9.447], [13.433, 7.371, 2.962], [8.956, 5.195, 7.017], [9.886, 11.565, 3.107], [10.252, 10.503, 11.842], [5.207, 12.354, 0.867], [12.539, 9.033, 4.648], [8.733, 12.243, 12.784], [8.618, 7.506, 1.621]], "Ge": [[3.57, 7.541, 7.764], [0.592, 7.379, 14.131], [2.983, 11.539, 3.352], [4.286, 4.097, 1.363], [4.967, 12.228, 12.629], [13.62, 0.779, 11.856], [7.501, 5.569, 0.541], [5.128, 1.432, 13.349], [12.984, 4.088, 10.359], [5.392, 0.936, 8.105], [2.905, 12.877, 6.581], [0.529, 13.879, 3.418], [6.869, 2.443, 10.349], [8.122, 1.835, 6.014], [1.1, 4.906, 8.446], [6.56, 9.847, 3.614], [0.253, 13.783, 8.575], [1.723, 5.164, 2.53]], "Se": [[1.131, 0.242, 6.47], [11.155, 9.508, 2.707], [4.194, 9.464, 3.335], [12.465, 9.021, 9.316], [0.612, 6.024, 4.421], [0.234, 5.093, 0.618], [4.155, 13.212, 8.559], [3.999, 9.865, 7.906], [1.2, 7.247, 7.999], [11.829, 13.081, 0.022], [0.791, 11.513, 9.072], [9.24, 4.754, 13.395], [11.848, 2.359, 11.468], [7.251, 7.556, 3.619], [2.426, 7.357, 12.59], [7.509, 0.527, 9.119], [0.371, 1.36, 13.971], [2.53, 3.576, 7.143], [0.644, 12.014, 13.011], [1.059, 4.527, 10.836], [11.616, 5.856, 11.146], [3.496, 10.542, 11.774], [0.691, 11.439, 3.97], [1.069, 1.091, 10.168], [13.137, 4.087, 7.971], [2.754, 3.054, 2.889], [12.14, 14.149, 8.621], [5.853, 6.278, 13.189], [0.868, 8.761, 1.828], [11.273, 3.293, 4.634], [6.568, 3.787, 1.908], [11.593, 7.126, 5.864], [7.689, 4.358, 5.308], [5.581, 1.588, 5.889], [9.141, 8.804, 8.261], [12.943, 8.467, 13.102], [8.458, 0.874, 3.744], [8.922, 8.564, 12.067], [7.023, 10.92, 5.664], [9.899, 13.638, 11.164], [3.657, 6.34, 1.801], [4.415, 6.559, 5.8], [9.959, 12.848, 6.389], [4.618, 2.645, 9.67], [2.847, 12.39, 1.142], [5.85, 0.409, 1.163], [4.149, 13.194, 4.597], [10.242, 6.001, 2.615], [7.861, 11.051, 1.961], [8.143, 4.375, 9.572], [3.718, 3.341, 13.4], [12.346, 14.134, 3.418], [3.903, 14.223, 11.963], [7.313, 2.104, 12.628]]}}, "run_times": ["melt and quench on a learned NEP in LAMMPS, and an anneal on PET-MAD-S 1.6, 6 runs (100 atoms): 688 to 1,019 s each on 4 vCPUs (AMD EPYC, Intel Xeon).", "r²SCAN+rVV10 relaxation in VASP, 6 runs (100 atoms): 370 to 2,076 s each on 16 vCPUs (AMD EPYC, Intel Xeon).", "r²SCAN response to a field in VASP, 3 runs (100 atoms): 1,728 to 2,047 s each on 16 vCPUs (AMD EPYC).", "r²SCAN+rVV10 force constants in VASP, 3 runs (100 atoms): 396 to 624 s each on 16 vCPUs (AMD EPYC, Intel Xeon).", "r²SCAN+rVV10 elastic constants in VASP, 6 runs (100 atoms): 707 to 1,153 s each on 16 vCPUs (AMD EPYC, Intel Xeon).", "HSE06 levels in VASP, 4 runs (100 atoms): 138 to 233 s each on 16 vCPUs (AMD EPYC, Intel Xeon).", "r²SCAN optical spectrum in VASP, 4 runs (100 atoms): 378 to 617 s each on 16 vCPUs (AMD EPYC, Intel Xeon).", "r²SCAN response to a field in VASP, with no result: 5,989 s on 16 vCPUs (AMD EPYC)."]}